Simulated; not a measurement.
{"formula": "Be2(BO3)(OH)", "space_group": "Pbca", "property": "relaxed structure and ground state", "method": {"name": "RPBE", "program": "dft", "in_general": "The crystal is relaxed with density functional theory in a plane-wave PAW code, using RPBE, a GGA functional, with spin. DFT starts from a learned potential's guess (PET-MAD or PET-OMat) where that lies near the starting structure, and from the starting structure too where the guess goes far. A few collinear magnetic orders are tried wherever a moment survives, and the relaxation keeps the starting symmetry unless such an order lowers it. All this is at 0 K, for perfectly ordered crystals, without zero-point energy, spin–orbit coupling, a Hubbard U or long-range dispersion forces."}, "values": {"volume_Å3_per_atom": 8.88, "density_g_per_cm3": 2.19, "formation_energy_eV_per_atom": -2.223, "band_gap_eV": 5.91, "least_direct_gap_eV": 5.91, "magnetic_order": "none"}, "structure": {"cell": {"a": 4.498, "b": 10.106, "c": 12.505}, "sites": [["Be", "8c", 0.2238, 0.243, 0.0679], ["Be", "8c", 0.2379, 0.0108, 0.1887], ["H", "8c", 0.0471, 0.1739, 0.7181], ["B", "8c", 0.226, 0.1137, 0.39], ["O", "8c", 0.082, 0.6108, 0.1067], ["O", "8c", 0.1178, 0.6913, 0.4623], ["O", "8c", 0.1212, 0.5442, 0.3116], ["O", "8c", 0.2071, 0.1491, 0.6692]], "relaxed_in": "RPBE", "starting_structure": "a calculated one from the Materials Project", "before_relaxation": {"space_group": "Pbca", "cell": {"a": 4.431, "b": 9.731, "c": 12.124}, "sites": [["Be", "8c", 0.222, 0.2354, 0.068], ["Be", "8c", 0.2397, 0.0004, 0.1893], ["H", "8c", 0.0369, 0.1876, 0.7247], ["B", "8c", 0.2262, 0.1046, 0.3938], ["O", "8c", 0.0829, 0.5985, 0.1021], ["O", "8c", 0.118, 0.6865, 0.4662], ["O", "8c", 0.1188, 0.5357, 0.3127], ["O", "8c", 0.2042, 0.1638, 0.6757]]}}, "notes_on_the_results": {"notes": ["Relaxed Be₂(BO₃)(OH): space group Pbca, 64 atoms in the primitive cell, 8.88 Å³ per atom, 2.19 g/cm³", "Neighbours: Be1 and Be2 have 4 O at 1.64 to 1.70 Å [BeO₄ tetrahedron, angles 105 to 116°]. H has 1 O at 0.98 Å, and faces 1 O at 2.09 Å (O–H···O 158°). B has 3 O at 1.39 Å. O1, O2 and O3 have 1 B at 1.39 Å and 2 Be at 1.64 to 1.70 Å. O4 has 1 H at 0.98 Å and 2 Be at 1.65 and 1.67 Å (Be–O–Be 138°). The shortest Be–Be distance is 2.72 Å.", "Formation energy: −2.223 eV per atom, from hcp Be (space group P6_3/mmc), H₂ molecules, α-rhombohedral B (space group R-3m) and O₂ molecules.", "Magnetism: no moments survive from a start with parallel spins.", "Band gap (RPBE): 5.91 eV, direct, at Γ."]}, "run_times": {"this_calculation": ["The learned potential PET-MAD, first guess at the structure, which DFT may not use (64 atoms): 17 s on 4 vCPUs (AMD EPYC).", "RPBE single point, 2 runs (64 atoms): 9 s (72 k-points) and 10 s (20 k-points, spin-polarised) on 16 vCPUs (AMD EPYC).", "RPBE relaxation (64 atoms, 20 k-points, 7 steps): 18 s on 16 vCPUs (AMD EPYC).", "RPBE single point with band energies (64 atoms, 20 k-points, bands at 46 k-points): 8 s on 16 vCPUs (AMD EPYC).", "RPBE single point with band energies (64 atoms, 20 k-points, bands at 4 k-points): 14 s on 4 vCPUs (AMD EPYC).", "Together these used 14 vCPU-minutes."]}}